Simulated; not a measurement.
{"formula": "Bi2(SO4)3", "space_group": "P2_1/c", "property": "effective masses", "method": {"name": "r²SCAN without spin–orbit coupling or phonons, as the bare bands' conductivity masses, averaged over each edge's carriers at 300 K", "program": "The DFT code and BoltzTraP2 26.3.1"}, "notes": ["A carrier's mass is the harmonic mean over directions.", "The distance to the next band is the least at one k-point, among the states within 0.1 eV of the edge.", "Spin–orbit coupling on its heavy atoms can change the masses markedly.", "Coordinates of k are in the reciprocal axes of the conventional cell.", "The remaining notes are on the crystal's structure and ground state.", "With spin–orbit coupling a gap in r²SCAN is usually too narrow, so it needn't be nearer the real one than the gap without."], "caution": "Some of these results are doubtful; see the notes after them.", "structure": {"cell": {"a": 8.811, "b": 9.437, "c": 14.479, "beta": 121.81}, "sites": [["Bi", "4e", 0.1481, 0.0274, 0.3824], ["Bi", "4e", 0.3449, 0.0406, 0.117], ["S", "4e", 0.0237, 0.6352, 0.6304], ["S", "4e", 0.2542, 0.1059, 0.6612], ["S", "4e", 0.4472, 0.7596, 0.9916], ["O", "4e", 0.0404, 0.7278, 0.1845], ["O", "4e", 0.127, 0.5251, 0.7158], ["O", "4e", 0.123, 0.0778, 0.6939], ["O", "4e", 0.0984, 0.6406, 0.5606], ["O", "4e", 0.1681, 0.0949, 0.9336], ["O", "4e", 0.161, 0.0997, 0.5411], ["O", "4e", 0.2633, 0.7052, 0.9425], ["O", "4e", 0.3282, 0.2517, 0.2004], ["O", "4e", 0.3971, -0.0018, 0.7087], ["O", "4e", 0.4249, 0.146, 0.4452], ["O", "4e", 0.4721, 0.6919, 0.4026], ["O", "4e", 0.4769, 0.6201, 0.5647]], "relaxed_in": "r²SCAN", "starting_structure": "a calculated one from the Alexandria database"}, "values": {"electron_mass_mₑ": 2.2, "electron_masses_by_direction_mₑ": {"at 2° from [10−1]": 1.4, "along b": 2.5, "at 23° from the normal to the bc plane": 3.8}, "electron_density_of_states_mass_mₑ": 2.2, "effective_density_of_conduction_states_at_300_K_per_cm3": 8.1e+19, "conduction_bottom_at": "Γ", "distance_to_the_next_conduction_band_eV": 0.01, "hole_mass_mₑ": 5.0, "hole_masses_by_direction_mₑ": {"along b": 3.2, "at 14° from the normal to the bc plane": 4.5, "at 14° from c": 14}, "hole_density_of_states_mass_mₑ": 4.6, "effective_density_of_valence_states_at_300_K_per_cm3": 2.5e+20, "valence_top_at": "zone-boundary point k = (0.5, 0, 0)", "distance_to_the_next_valence_band_eV": 0.0}, "ground_state": {"method": "r²SCAN", "program": "dft", "energy_above_hull_meV_per_atom": 20, "magnetic_order": "none"}, "notes_on_the_results": {"notes": ["The remaining notes are on the crystal's structure and ground state.", "The crystal's relaxation moved far from the starting structure.", "The crystal lies 20 meV per atom above another structure of this formula, one from the Materials Project in space group C2/c.", "The ground state's band edges weren't searched for again with spin–orbit coupling, so its gap with that may be too wide.", "Without spin–orbit coupling, a wide gap in r²SCAN of an oxide of Bi is typically within about 10% of the measured edge of absorption."], "on_the_method": {"known_error": "We have no test on bands as narrow as its holes', whose masses depend strongly on the functional, and whose real carriers often hop as small polarons."}}, "run_times": {"this_property": ["r²SCAN single point with band energies, 5 runs (68 atoms, 12 k-points): from 28 s (bands at 22 k-points) to 4.6 min (bands at 320 k-points) on 16 vCPUs (AMD EPYC), summing to 13 min.", "BoltzTraP2, band interpolation and Boltzmann transport (68 atoms, 18 bands, 404 irreducible k-points): 5 s on 4 vCPUs (AMD EPYC).", "Together these used 3.4 vCPU-hours."]}}